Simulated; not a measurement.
{"material": "amorphous Si₀.₇Mg₀.₃O₁.₀₃N₀.₄₄ on monolayer MoS₂", "family": "amorphous insulators on monolayer channels", "design": {"channel": "MoS2", "host": "Si", "guest": "Mg", "share": 0.3, "nitrogen": 0.3}, "what": "one periodic stack of amorphous Si₀.₇Mg₀.₃O₁.₀₃N₀.₄₄ and monolayer MoS₂, with two interfaces", "formula": "Mg17Mo12H8N26O60S24Si39", "method": "A stack is periodic, with one perfect trigonal prismatic sheet of 12 formula units between the two faces of a film of the insulator. The film was melted and quenched alone by the learned potential PET-MAD, with every mass set to 25 u, and four hydrogens on each face, which extra anions balance (two H₂O in an oxide). Restraints kept it within 21 Å, the anions apart, and each hydrogen on an anion near its face. That potential, with D3's dispersion, laid the sheet on the film and set the stack's height. Then r²SCAN+rVV10 relaxed its atoms for up to about eight steps at Γ, and r²SCAN at one other k-point lined up the sheet and the film's middle by the potentials at their atoms. The insulator's edges are medians over 6 cells of the glass alone, which PET-MAD quenched and r²SCAN relaxed. They are from PBE0 with 1/ε∞ of exact exchange, in one snapshot of PET-MAD's zero-point and 300 K vibrations. The sheet is cut from the 2H crystal, as r²SCAN+rVV10 relaxes that. Its edges are the free sheet's in HSE06, each moved as spin–orbit coupling moves r²SCAN's. The code is our DFT code, but for the crystal, the spin–orbit shifts and the glass's ε∞, which are VASP's.", "check_against_measurements": {"summary": "This method failed its check, against 20 barriers for holes by photoemission on MoS₂ and WS₂ of one or more layers. A change of insulator was 1.31 eV off (root mean square), where 0.5 was allowed and predicting no change gives 1.28. The values were 1.0 eV off, and the worst, one each of TiO₂ and ZnO, 2.5 eV. Three changes of channel on silica were 0.95 eV off, against 0.57. Six conduction edges by internal photoemission were from 0.4 eV too low to 1.4 eV too high. These figures are from before hydrogen was tethered to the anions in the melt. The channel's gap, which the barrier for electrons subtracts, is unchecked, as are the density, the permittivity and the bonds.", "properties": {}}, "caveats": ["The barriers rest on the dipoles of the film's faces, which the potential and the assumed amount of hydrogen set, and the standard errors leave that out. The potential feels no long-range field, and nothing keeps a film unpolarised. So a stack's barriers are for the film's middle, between faces whose own can differ by 2 eV. An insulator that is grown on a sheet may meet it quite differently, and its screening of the sheet's gap isn't included.", "A stack has a gap if r²SCAN gives it over 0.3 eV at its one k-point. The others are averaged in, and the mean is unsound if they are the majority.", "By our own rule, a cell is partly crystallised if its cations' strongest Bragg peak is over half a perfect crystal's. Glassy ones have 0.15 to 0.4 of it, and some lie between.", "The hybrid's gaps of these glasses can miss those of real films by about 2 eV either way. Silica's is 9.9 eV against a measured 8.9 (Afanas'ev and Stesmans, 2000).", "The quick quench leaves defects in some films, such as molecules of water, or silicon with under four anions."], "against_photoemission": "This very pair wasn't compared. In the check's SiO₂ on monolayer MoS₂, the insulator's conduction edge over the channel's valence edge is 1.41 eV above one group's measured value. In the check's SiO₂ on multilayer MoS₂, the insulator's conduction edge over the channel's valence edge is 0.97 eV above one group's measured value. Nitrogen moves the valence edge, and this design may miss by another amount.", "this_stack": {"electron_barrier_ev": 3.111, "hole_barrier_ev": 1.049, "r2scan_gap_at_one_k_point_ev": 1.561}, "mean_of_all_stacks": {"electron_barrier_ev": 2.548, "hole_barrier_ev": 1.61, "percent_with_a_gap": 68.75}, "partly_crystallised": false, "strongest_bragg_peak_of_the_cations": 0.16, "closest_pair_across_without_hydrogen": {"atoms": "S–O", "angstrom": 3.0}, "hydrogens_on_no_anion": 0, "quench_ps": 14.7, "structure_from_learned_potential": {"lattice_angstrom": [[11.0, 0.0, 0.0], [-5.5, 9.526, 0.0], [0.0, 0.0, 26.083]], "sites_fractional": [["Mo", 0.1602, 0.6551, 0.0581], ["S", 0.8248, 0.3205, 0.9988], ["S", 0.8262, 0.3207, 0.1175], ["Mo", 0.3259, 0.987, 0.0579], ["S", 0.9929, 0.6549, 0.9992], ["S", 0.9931, 0.655, 0.118], ["Mo", 0.1612, 0.1542, 0.0575], ["S", 0.8262, 0.8196, 0.9986], ["S", 0.8269, 0.8217, 0.1179], ["Mo", 0.3283, 0.4872, 0.0583], ["S", 0.9937, 0.1543, 0.9979], ["S", 0.9954, 0.1548, 0.1167], ["Mo", 0.4914, 0.8183, 0.0578], ["S", 0.1619, 0.4881, 0.999], ["S", 0.1605, 0.4881, 0.1169], ["Mo", 0.4918, 0.3201, 0.0585], ["S", 0.1596, 0.9867, 0.9983], ["S", 0.1605, 0.9885, 0.1176], ["Mo", 0.6591, 0.6542, 0.0586], ["S", 0.3275, 0.321, 0.9982], ["S", 0.3259, 0.3198, 0.1178], ["Mo", 0.8274, 0.9868, 0.0577], ["S", 0.4934, 0.6533, 0.9985], ["S", 0.4929, 0.6543, 0.118], ["Mo", 0.6586, 0.1539, 0.058], ["S", 0.3262, 0.8205, 0.9982], ["S", 0.3263, 0.8213, 0.1177], ["Mo", 0.8255, 0.4877, 0.0585], ["S", 0.4925, 0.1543, 0.9985], ["S", 0.492, 0.1533, 0.1178], ["Mo", 0.9932, 0.8215, 0.0584], ["S", 0.6577, 0.487, 0.9995], ["S", 0.6587, 0.4872, 0.1183], ["Mo", 0.9932, 0.3206, 0.0576], ["S", 0.6597, 0.9866, 0.9987], ["S", 0.6582, 0.9858, 0.1163], ["N", 0.8342, 0.0506, 0.8463], ["Mg", 0.5059, 0.6306, 0.7115], ["O", 0.5288, 0.014, 0.3007], ["N", 0.1276, 0.391, 0.4406], ["O", 0.8449, 0.2841, 0.4802], ["N", 0.1042, 0.9885, 0.352], ["N", 0.7981, 0.5393, 0.8865], ["O", 0.3851, 0.1111, 0.8298], ["N", 0.6219, 0.0253, 0.4821], ["O", 0.797, 0.4898, 0.6488], ["O", 0.7209, 0.1342, 0.6856], ["O", 0.1413, 0.5405, 0.3033], ["N", 0.4087, 0.1359, 0.369], ["O", 0.522, 0.3955, 0.402], ["Si", 0.2857, 0.03, 0.695], ["Si", 0.3364, 0.9994, 0.7844], ["N", 0.051, 0.2784, 0.5335], ["N", 0.0738, 0.6418, 0.6445], ["Si", 0.6802, 0.1912, 0.464], ["O", 0.9423, 0.5067, 0.8071], ["Si", 0.8825, 0.2541, 0.6677], ["N", 0.1775, 0.9374, 0.7504], ["Si", 0.0068, 0.1696, 0.819], ["Mg", 0.3194, 0.2609, 0.8397], ["Si", 0.814, 0.3485, 0.3622], ["O", 0.2581, 0.9245, 0.648], ["Si", 0.9766, 0.9607, 0.3968], ["O", 0.9947, 0.9569, 0.6859], ["O", 0.5365, 0.535, 0.3209], ["O", 0.5039, 0.7439, 0.7697], ["N", 0.4013, 0.5513, 0.5695], ["N", 0.9939, 0.1921, 0.6462], ["N", 0.9784, 0.2781, 0.7825], ["O", 0.1954, 0.8174, 0.4787], ["Si", 0.8745, 0.3487, 0.7763], ["Mg", 0.1517, 0.9606, 0.5181], ["Si", 0.5245, 0.4952, 0.5594], ["Si", 0.4261, 0.4362, 0.3646], ["Mg", 0.237, 0.2799, 0.5596], ["O", 0.8756, 0.3044, 0.6077], ["Si", 0.367, 0.3224, 0.708], ["N", 0.545, 0.2313, 0.4734], ["N", 0.0362, 0.5375, 0.5111], ["Mg", 0.7406, 0.1051, 0.2825], ["O", 0.6798, 0.9024, 0.2983], ["O", 0.7029, 0.297, 0.7509], ["Si", 0.9362, 0.2025, 0.5823], ["Si", 0.5367, 0.8762, 0.3262], ["Si", 0.4751, 0.6564, 0.515], ["N", 0.9767, 0.7112, 0.3334], ["O", 0.515, 0.3806, 0.6742], ["Si", 0.2694, 0.55, 0.428], ["Si", 0.6884, 0.9552, 0.5238], ["N", 0.6799, 0.2317, 0.3979], ["Si", 0.6588, 0.5469, 0.8574], ["O", 0.9662, 0.7321, 0.531], ["O", 0.2141, 0.5977, 0.7754], ["O", 0.3579, 0.0378, 0.5372], ["O", 0.1102, 0.0815, 0.5891], ["O", 0.1376, 0.2388, 0.8575], ["N", 0.7675, 0.2814, 0.8411], ["Si", 0.1252, 0.8711, 0.3136], ["O", 0.4031, 0.729, 0.3076], ["O", 0.6942, 0.6241, 0.7025], ["O", 0.8165, 0.8351, 0.3848], ["Si", 0.2632, 0.1381, 0.3433], ["O", 0.5731, 0.2588, 0.2809], ["Si", 0.7994, 0.6557, 0.753], ["Si", 0.7102, 0.1075, 0.8405], ["Mg", 0.097, 0.691, 0.7809], ["O", 0.6566, 0.6876, 0.8649], ["Mg", 0.3976, 0.9026, 0.5005], ["O", 0.2589, 0.1769, 0.4929], ["O", 0.5378, 0.7349, 0.6527], ["O", 0.3209, 0.4425, 0.7062], ["O", 0.4002, 0.3077, 0.7668], ["Mg", 0.5634, 0.3077, 0.8012], ["O", 0.6981, 0.5341, 0.7937], ["N", 0.2669, 0.2915, 0.3477], ["N", 0.4478, 0.3246, 0.5593], ["O", 0.953, 0.4739, 0.3922], ["Si", 0.2519, 0.6851, 0.3323], ["Si", 0.4112, 0.1959, 0.5167], ["O", 0.0209, 0.9516, 0.4563], ["O", 0.001, 0.4721, 0.9032], ["O", 0.5172, 0.3957, 0.8614], ["O", 0.9295, 0.6344, 0.7306], ["O", 0.2939, 0.0644, 0.288], ["Mg", 0.7048, 0.7396, 0.3184], ["N", 0.9455, 0.4007, 0.7082], ["O", 0.8177, 0.1145, 0.2158], ["Si", 0.0437, 0.6817, 0.4871], ["Si", 0.0183, 0.9457, 0.7482], ["N", 0.8688, 0.8167, 0.7752], ["O", 0.0316, 0.362, 0.2264], ["Mg", 0.0909, 0.1793, 0.4668], ["O", 0.9329, 0.5315, 0.2517], ["Si", 0.661, 0.5104, 0.6553], ["Si", 0.9309, 0.675, 0.2692], ["N", 0.7707, 0.6538, 0.2589], ["O", 0.3898, 0.5367, 0.3979], ["O", 0.3265, 0.7477, 0.6047], ["Si", 0.3577, 0.7422, 0.7631], ["N", 0.4422, 0.0722, 0.7285], ["Si", 0.2412, 0.7672, 0.6512], ["Si", 0.0173, 0.3835, 0.491], ["O", 0.0543, 0.0878, 0.7777], ["Mg", 0.0753, 0.2915, 0.3669], ["Si", 0.533, 0.2547, 0.4093], ["O", 0.3625, 0.6548, 0.4753], ["Si", 0.9122, 0.5964, 0.3807], ["Si", 0.4555, 0.7147, 0.602], ["Mg", 0.1449, 0.42, 0.7387], ["O", 0.5526, 0.8844, 0.3859], ["O", 0.9244, 0.6613, 0.4382], ["Si", 0.0832, 0.0962, 0.6491], ["O", 0.3298, 0.8503, 0.8005], ["N", 0.8862, 0.2975, 0.3144], ["Mg", 0.6396, 0.4545, 0.2881], ["Mg", 0.7058, 0.832, 0.8151], ["O", 0.7972, 0.0535, 0.5681], ["Si", 0.943, 0.5427, 0.6825], ["N", 0.251, 0.1639, 0.68], ["O", 0.3244, 0.772, 0.7044], ["Mg", 0.7237, 0.9467, 0.4206], ["O", 0.6411, 0.051, 0.7823], ["Mg", 0.8402, 0.7681, 0.4817], ["O", 0.0676, 0.8278, 0.2531], ["Si", 0.4607, 0.1172, 0.3078], ["O", 0.2447, 0.8274, 0.325], ["O", 0.5862, 0.5969, 0.5046], ["N", 0.5409, 0.8122, 0.5476], ["Si", 0.9948, 0.4347, 0.2743], ["O", 0.7659, 0.4713, 0.3493], ["Mg", 0.9625, 0.5699, 0.5782], ["O", 0.7609, 0.889, 0.4874], ["O", 0.2345, 0.6509, 0.3927], ["Si", 0.6201, 0.1307, 0.7322], ["Si", 0.8713, 0.4447, 0.8658], ["O", 0.5901, 0.0113, 0.8821], ["O", 0.9621, 0.1047, 0.4009], ["O", 0.655, 0.5717, 0.6001], ["H", 0.7716, 0.0621, 0.185], ["H", 0.9016, 0.2046, 0.2074], ["H", 0.091, 0.4213, 0.1988], ["H", 0.7511, 0.6737, 0.2227], ["H", 0.5082, 0.0221, 0.8827], ["H", 0.8358, 0.5935, 0.9195], ["H", 0.8426, 0.0265, 0.8834], ["H", 0.0518, 0.4245, 0.8941]]}, "structure_after_r2scan": {"lattice_angstrom": [[11.0, 0.0, 0.0], [-5.5, 9.526, 0.0], [0.0, 0.0, 26.083]], "sites_fractional": [["Mo", 0.16, 0.6357, 0.0554], ["S", 0.8247, 0.3012, 0.9956], ["S", 0.8262, 0.3023, 0.115], ["Mo", 0.3266, 0.9682, 0.0556], ["S", 0.9933, 0.6368, 0.9964], ["S", 0.9932, 0.6352, 0.1158], ["Mo", 0.1604, 0.1353, 0.0553], ["S", 0.8266, 0.8013, 0.9959], ["S", 0.8266, 0.8022, 0.1159], ["Mo", 0.3275, 0.468, 0.0556], ["S", 0.9931, 0.1348, 0.9952], ["S", 0.9944, 0.1361, 0.1149], ["Mo", 0.4921, 0.8001, 0.0553], ["S", 0.1614, 0.4687, 0.9959], ["S", 0.1602, 0.4688, 0.1146], ["Mo", 0.4926, 0.301, 0.0562], ["S", 0.1597, 0.9681, 0.9957], ["S", 0.1608, 0.9694, 0.1157], ["Mo", 0.6595, 0.6352, 0.056], ["S", 0.3273, 0.3015, 0.9955], ["S", 0.3261, 0.3011, 0.1157], ["Mo", 0.8271, 0.9683, 0.0556], ["S", 0.4935, 0.6343, 0.9954], ["S", 0.4927, 0.6347, 0.1157], ["Mo", 0.6594, 0.1349, 0.0555], ["S", 0.3263, 0.8016, 0.9953], ["S", 0.3262, 0.8014, 0.1154], ["Mo", 0.826, 0.4687, 0.0556], ["S", 0.4929, 0.1353, 0.9957], ["S", 0.493, 0.1342, 0.1157], ["Mo", 0.9934, 0.8024, 0.0562], ["S", 0.6576, 0.4675, 0.9966], ["S", 0.6597, 0.4684, 0.116], ["Mo", 0.9926, 0.3017, 0.055], ["S", 0.6603, 0.9676, 0.9959], ["S", 0.6584, 0.9666, 0.1146], ["N", 0.8329, 0.0564, 0.8481], ["Mg", 0.5058, 0.6379, 0.7118], ["O", 0.528, 0.0157, 0.3012], ["N", 0.1285, 0.3944, 0.4415], ["O", 0.8463, 0.29, 0.4803], ["N", 0.102, 0.9907, 0.352], ["N", 0.799, 0.5448, 0.8873], ["O", 0.3818, 0.1148, 0.8317], ["N", 0.6245, 0.0304, 0.4822], ["O", 0.7947, 0.4931, 0.6497], ["O", 0.7201, 0.1391, 0.6871], ["O", 0.1416, 0.5426, 0.303], ["N", 0.4079, 0.1387, 0.3695], ["O", 0.5207, 0.3977, 0.4022], ["Si", 0.2847, 0.0358, 0.6965], ["Si", 0.3351, 0.0041, 0.786], ["N", 0.051, 0.2827, 0.5345], ["N", 0.0731, 0.648, 0.6455], ["Si", 0.6816, 0.1964, 0.4644], ["O", 0.9446, 0.5122, 0.8076], ["Si", 0.8813, 0.2591, 0.6687], ["N", 0.1763, 0.9411, 0.7517], ["Si", 0.006, 0.1763, 0.8208], ["Mg", 0.3165, 0.2667, 0.8406], ["Si", 0.8134, 0.3523, 0.3619], ["O", 0.2579, 0.9305, 0.6495], ["Si", 0.9751, 0.9642, 0.3965], ["O", 0.9936, 0.965, 0.6889], ["O", 0.535, 0.5371, 0.3211], ["O", 0.5041, 0.749, 0.7711], ["N", 0.4012, 0.5583, 0.5709], ["N", 0.9933, 0.1983, 0.6477], ["N", 0.9754, 0.2783, 0.7815], ["O", 0.1988, 0.8217, 0.4766], ["Si", 0.8741, 0.3532, 0.7768], ["Mg", 0.1547, 0.9633, 0.5156], ["Si", 0.5215, 0.4992, 0.5605], ["Si", 0.4252, 0.439, 0.3648], ["Mg", 0.235, 0.2802, 0.5606], ["O", 0.8735, 0.3081, 0.6086], ["Si", 0.3661, 0.3283, 0.7091], ["N", 0.5464, 0.2366, 0.474], ["N", 0.0379, 0.5431, 0.5113], ["Mg", 0.7397, 0.1062, 0.2834], ["O", 0.6792, 0.9038, 0.2979], ["O", 0.7025, 0.3022, 0.7525], ["Si", 0.936, 0.2073, 0.5834], ["Si", 0.536, 0.8772, 0.3262], ["Si", 0.4742, 0.6615, 0.516], ["N", 0.9793, 0.7149, 0.3327], ["O", 0.5152, 0.3839, 0.6762], ["Si", 0.2699, 0.5534, 0.4284], ["Si", 0.6894, 0.96, 0.5245], ["N", 0.6803, 0.2362, 0.3983], ["Si", 0.6589, 0.5515, 0.8581], ["O", 0.9725, 0.7408, 0.5301], ["O", 0.214, 0.602, 0.7765], ["O", 0.3588, 0.0413, 0.5371], ["O", 0.1077, 0.0863, 0.5913], ["O", 0.1357, 0.2499, 0.8601], ["N", 0.77, 0.2883, 0.8422], ["Si", 0.1287, 0.8772, 0.3125], ["O", 0.403, 0.73, 0.3074], ["O", 0.6933, 0.6293, 0.7031], ["O", 0.8153, 0.8369, 0.3855], ["Si", 0.2613, 0.1402, 0.3445], ["O", 0.5682, 0.2594, 0.2809], ["Si", 0.798, 0.6604, 0.7535], ["Si", 0.7096, 0.114, 0.8422], ["Mg", 0.0974, 0.6975, 0.7804], ["O", 0.6578, 0.6928, 0.8664], ["Mg", 0.4008, 0.9075, 0.5002], ["O", 0.259, 0.1798, 0.4934], ["O", 0.5393, 0.7448, 0.6534], ["O", 0.3216, 0.4494, 0.7063], ["O", 0.3974, 0.3143, 0.7683], ["Mg", 0.5606, 0.3136, 0.801], ["O", 0.696, 0.5385, 0.7943], ["N", 0.2661, 0.2941, 0.3484], ["N", 0.4467, 0.3287, 0.5601], ["O", 0.9534, 0.4771, 0.3917], ["Si", 0.2518, 0.6873, 0.3323], ["Si", 0.4121, 0.2003, 0.5175], ["O", 0.021, 0.9571, 0.456], ["O", 0.0048, 0.4813, 0.9036], ["O", 0.5179, 0.4, 0.8625], ["O", 0.9271, 0.6379, 0.7313], ["O", 0.2899, 0.062, 0.2892], ["Mg", 0.7041, 0.7406, 0.3193], ["N", 0.9436, 0.4058, 0.7091], ["O", 0.8114, 0.1216, 0.2149], ["Si", 0.0469, 0.6866, 0.486], ["Si", 0.0177, 0.951, 0.7507], ["N", 0.8679, 0.8204, 0.7768], ["O", 0.0324, 0.3639, 0.2264], ["Mg", 0.0899, 0.1824, 0.4676], ["O", 0.9358, 0.5359, 0.2505], ["Si", 0.6595, 0.5142, 0.6561], ["Si", 0.9316, 0.6781, 0.269], ["N", 0.7703, 0.6551, 0.259], ["O", 0.3906, 0.5403, 0.3985], ["O", 0.3263, 0.7548, 0.6059], ["Si", 0.3574, 0.7469, 0.7646], ["N", 0.4413, 0.0786, 0.7304], ["Si", 0.241, 0.7732, 0.6526], ["Si", 0.0182, 0.3879, 0.4918], ["O", 0.0581, 0.0905, 0.7832], ["Mg", 0.0771, 0.2957, 0.3679], ["Si", 0.5327, 0.2579, 0.4099], ["O", 0.3629, 0.6595, 0.4755], ["Si", 0.9136, 0.6004, 0.38], ["Si", 0.4553, 0.7217, 0.6029], ["Mg", 0.1441, 0.4253, 0.7386], ["O", 0.5531, 0.8857, 0.3859], ["O", 0.9265, 0.6655, 0.4376], ["Si", 0.0816, 0.1021, 0.6511], ["O", 0.3305, 0.8556, 0.802], ["N", 0.8844, 0.3009, 0.3137], ["Mg", 0.6369, 0.4558, 0.2883], ["Mg", 0.7048, 0.8368, 0.8159], ["O", 0.7972, 0.0581, 0.5691], ["Si", 0.9411, 0.547, 0.6829], ["N", 0.2497, 0.1695, 0.6818], ["O", 0.3235, 0.7767, 0.7059], ["Mg", 0.7237, 0.952, 0.4216], ["O", 0.6393, 0.057, 0.7842], ["Mg", 0.8426, 0.7738, 0.4815], ["O", 0.0673, 0.8311, 0.2523], ["Si", 0.4586, 0.1178, 0.3087], ["O", 0.2454, 0.8296, 0.3244], ["O", 0.5828, 0.5993, 0.5053], ["N", 0.5402, 0.8181, 0.5481], ["Si", 0.9951, 0.4379, 0.274], ["O", 0.7664, 0.4757, 0.3487], ["Mg", 0.9674, 0.5817, 0.5778], ["O", 0.7615, 0.8928, 0.4885], ["O", 0.2344, 0.6532, 0.3926], ["Si", 0.6192, 0.1358, 0.7336], ["Si", 0.8739, 0.4515, 0.8661], ["O", 0.5891, 0.0221, 0.8845], ["O", 0.9594, 0.1077, 0.4004], ["O", 0.6518, 0.576, 0.6014], ["H", 0.7798, 0.0575, 0.1863], ["H", 0.902, 0.2069, 0.2077], ["H", 0.0973, 0.4242, 0.2004], ["H", 0.7506, 0.6775, 0.2232], ["H", 0.506, 0.0309, 0.8823], ["H", 0.8525, 0.6176, 0.9146], ["H", 0.8405, 0.0313, 0.8852], ["H", 0.0596, 0.4384, 0.8936]]}, "definitions": "The barrier for holes is the channel's valence edge less the insulator's, and that for electrons is the insulator's conduction edge less the channel's. By our own rule, the glass's valence edge passes over one filled level for every 20 anions, which in oxides usually puts it 0.2 to 0.7 eV under the highest, and with nitrogen can put it further. Its conduction edge passes over up to as many empty levels that are spread over fewer than ten atoms.", "run_times": ["r²SCAN and HSE06 on the channel in our DFT code, 2 runs (3 to 12 atoms): 8 to 30 s each on 16 vCPUs (AMD EPYC, Intel Xeon).", "melt, quench and vibrations of the glass with PET-MAD, 6 runs (124 atoms): 2,067 to 3,829 s each on 4 vCPUs (AMD EPYC).", "r²SCAN relaxation of the glass in our DFT code, 6 runs (124 atoms): 126 to 551 s each on 16 vCPUs (AMD EPYC, Intel Xeon).", "levels of the glass in our DFT code, once with HSE06 and twice with dielectric-dependent PBE0, 6 runs (124 atoms): 183 to 362 s each on 16 vCPUs (AMD EPYC, Intel Xeon).", "melt and quench of the film with PET-MAD, 16 runs (150 atoms): 918 to 3,457 s each on 4 vCPUs (AMD EPYC, Intel Xeon).", "relaxation of the sheet on the film with PET-MAD and D3, 16 runs (186 atoms): 494 to 1,458 s each on 4 vCPUs (AMD EPYC).", "r²SCAN+rVV10 relaxation of the stack in our DFT code, 16 runs (186 atoms): 57 to 361 s each on 16 vCPUs (AMD EPYC, Intel Xeon)."]}